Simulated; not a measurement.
{"step": "Rh(acac)3* → Rh(acac)2* + acac*", "covered_by": "C2H5*, 5 in the cell, or 3.2 a nm²", "abbreviations": {"acac": "acetylacetonate, C5H7O2"}, "face": "Rh(111)", "about": "Part of a network of reactions for the thermal atomic layer deposition of Rh on itself. The slab was cut from the crystal at rev-vdW-DF2's lattice (a = 3.811 Å), and is 6.6 Å thick, with its lowest 50% of atoms held. In rev-vdW-DF2's tests of this slab with Cl, CO and an adatom, a finer k-mesh than the energies' moved an energy of adsorption by up to 0.01 eV (0.6%), a wider cell (where the site was the same) by 0.04 eV (2.1%), and more held layers by 0.06 eV (3.0%), where the percentages are of those energies' mean size. The clean slab has no moment in rev-vdW-DF2, but r²SCAN+rVV10 has a magnetic state that is 3 meV an atom lower, which isn't used.", "method": "Plane-wave PAW DFT in our DFT code. rev-vdW-DF2 made the structures and vibrations, from starts that learned potentials proposed, and r²SCAN+rVV10, optB88-vdW and RPBE are single points on those structures. optB88-vdW is close kin to rev-vdW-DF2, so their agreement shows little. RPBE has no dispersion, so it binds large fragments too weakly, to the slab and to each other. A star marks what is adsorbed. Energies are electronic, with no zero-point energy unless they say so. PET-MAD ran with D3 dispersion. The slab is Rh100, with its lowest 50 atoms held, in a cell of 1.57 nm² by 27.5 Å, with a dipole correction. Its k-mesh is 2×2 shifted for structures and 3×3 for energies, which are extrapolated from a Gaussian smearing of 0.2 eV. Each energy had a search for lower electronic states. rev-vdW-DF2's also tested for a magnet, and the other methods have spin only where it found one. In a bond or a structure the slab's atoms are marked (s) and the layer's (l), and z is from the slab's highest atom under the layer alone. Atoms count as bonded within 1.22 times the sum of their covalent radii plus 0.1 Å, and hollows of different stacking aren't told apart. Wavenumbers are with the slab held still, so by the reduced mass the stretch of a bond to one of its atoms is too low, by up to about half where that atom is much the lighter. The layer is held still too, so the stretch of a heavy atom's bond to one of its light atoms can be several times too low. The layer's copies are spectators, and whatever the equation names is added to them. Every structure has that same count, which stay whole on the slab but are arranged anew, and its energy is taken against the layer alone, as its own search arranged it, which needn't be the lowest way. What is added can squeeze the spectators into the rest of a small cell, which can cost more than on a wide face at this coverage. Only a metal atom that is added, bare or in a complex, may bond to spectators, and not if one of its ligands is their like. Any other bond to one counts as another species, and so as another step. Whether such a layer would form, or last at a process's temperature, isn't tested here. Each reactant and product is at its lowest found, in a cell of its own with the whole layer. But Rh(acac)3* was sought by landing the free molecule, so a lower form may lie behind a barrier. A path may pass through such a form, and the values still count from the given one.", "the_layer_alone_in_rev-vdW-DF2": {"copies_by_their_bonds": {"C to 1 Rh": 5}}, "search": "The learned potential PET-MAD began 32 scans, tried tops in 32 further arrangements of the spectators, and refined the lowest. DFT tried 2 of its lowest paths, and a lower one may exist. Moves between sites, of the spectators too, are taken to be faster than the step.", "known_errors": ["Against 15 barriers of small molecules on Ru, Rh, Ir and NiAl, derived from measurements (three are those of functionals that match molecular beams, one of them RPBE), the mean absolute error was 0.41 eV (46% of the mean size) in rev-vdW-DF2, 0.50 (55%) in r²SCAN+rVV10, 0.35 (39%) in optB88-vdW and 0.16 (18%) in RPBE. On average rev-vdW-DF2 put the 7 from the gas 0.56 eV (77%) too low, the 5 splittings on the surface 0.29 eV (31%) too low and the 3 recombinations 0.28 eV (22%) too high. In rev-vdW-DF2, 29 differences between them of over 0.2 eV (0.87 on average) were 58% off, and 86% had the right sign. So rev-vdW-DF2 missed our pass mark (0.2 eV and 25%, with differences under 50% off and 85% right in sign). RPBE met it. Trends between faces are barely tested. No measured case had a halogen, a precursor or a large ligand, or was on Mo or a silicide.", "In all 26 whole reactions that were checked against tabulated enthalpies (of metal halides, carbonyls and RuO₄), all four methods put the way from the gaseous precursor to the film too far uphill, by a mean 1.6 to 1.9 eV a molecule (47% to 57% of the mean size). Their spread doesn't show this error, and how it's shared among the steps is unknown.", "That check is of clean faces. Among spectators only two values were checked, water's binding among O on Ru and CO's barrier to burning among O on Rh (with 0.44 of a layer, against the measured 0.5), and the mean absolute error was 0.18 eV (20% of the mean size) in rev-vdW-DF2, 0.33 (37%) in r²SCAN+rVV10, 0.18 (21%) in optB88-vdW and 0.27 (30%) in RPBE. These are too few for a pass.", "A lower arrangement may exist. A fragment that is no step's reactant has seldom had such a start.", "Of 161 random states and tops on covered faces, a search twice as long from another seed found one lower by over 0.1 eV for 29 (18%), by 1.12 eV at most, and only a higher one for 25. It found one for 1 of the 2 that had none.", "In 14 random cases with no spin in the narrower cells, VASP's r²SCAN+rVV10 gave the saddles' heights over their two ends within 0.008 eV of this program's on average (1.0% of their mean size), and 0.04 eV at worst."], "outcome": "The top is a saddle that was converged on DFT's forces, with a negative curvature along its mode. DFT relaxations from its two sides gave the structures before and after it. Those could stop at 0.05 eV/Å, so either may be a shelf and no true minimum. It's the highest point of a path of several stages, not all of which DFT followed. The reactants are still whole on both sides of this saddle, so it only changes how they're bound. A further search went on from there towards the products, and its top lies 0.13 eV lower in rev-vdW-DF2.", "top_above_the_reactants_eV": {"covered": {"rev-vdW-DF2": 1.5, "r²SCAN+rVV10": 1.65, "optB88-vdW": 1.54, "RPBE": 1.55, "range": "0.15 eV, 10% of their mean size (0.15 eV without RPBE)"}}, "top_above_the_free_molecule_eV": {"covered": {"rev-vdW-DF2": -0.15, "r²SCAN+rVV10": -0.85, "optB88-vdW": -0.32, "RPBE": 5.13, "range": "5.98 eV, 371% of their mean size (0.70 eV without RPBE)", "signs": "differ, but only by RPBE's"}}, "rates": {"about": "By transition-state theory, at kT/h over the highest in free energy of the top and the two sides, with no tunnelling, diffusion or count of equivalent paths. Where two fragments meet, a constant is per site, and is to be multiplied by both coverages. The adsorbate's atoms vibrate harmonically on a rigid slab, with imaginary modes and those under 50 cm⁻¹ raised to that, which understates the entropy of what is loosely bound. They leave out the layer's own vibrations and the entropy of its arrangements. The products apart have no energy here, so no rise to them is counted.", "°C": [200, 300, 400], "forward": {"rev-vdW-DF2_zero_point_change_to_the_top_eV": -0.08, "rev-vdW-DF2_prefactor_over_the_top_at_300_°C_per_s": "2.3e+13", "log10_rate_constant_per_s": {"rev-vdW-DF2": [-1.9, 0.8, 2.8], "r²SCAN+rVV10": [-3.4, -0.4, 1.7], "optB88-vdW": [-2.3, 0.5, 2.5], "RPBE": [-2.4, 0.4, 2.4], "range": [1.5, 1.2, 1.1], "range_without_RPBE": [1.5, 1.2, 1.1]}}, "from_the_gas": {"about": "Of an ideal gas that is trapped at every collision, and then either leaves or takes this step, on 15 sites a nm². It assumes a free way to where the path begins, which may be a ready hole in the layer, so the real chance may be orders of magnitude lower.", "collisions_per_site_and_s_at_10_Pa": [4000.0, 3700.0, 3400.0], "log10_chance_per_collision_if_the_way_in_is_free": {"rev-vdW-DF2": [-8.1, -8.5, -8.7], "r²SCAN+rVV10": [-0.8, -2.4, -3.5], "optB88-vdW": [-6.3, -7.0, -7.4], "RPBE": [-64.3, -54.9, -48.3], "range": [63.5, 52.5, 44.8], "range_without_RPBE": [7.3, 6.1, 5.2]}}}, "in_rev-vdW-DF2": {"apart": {"Rh(acac)3*": "C to 1 Rh (×5); O to 1 Rh (×3)"}, "along_the_path": {"before": {"eV_against_the_top_on_the_structures_mesh": -1.13, "parting_Rh1–O43_Å": 2.05, "bonded": "C to 1 Rh (×5); O to 1 Rh (×3)"}, "top": {"eV_against_the_top_on_the_structures_mesh": 0.0, "parting_Rh1–O43_Å": 2.22, "bonded": "C to 1 Rh (×5); O to 1 Rh (×3)"}, "after": {"eV_against_the_top_on_the_structures_mesh": -0.3, "parting_Rh1–O43_Å": 2.3, "bonded": "C to 1 Rh (×5); O to 1 Rh (×2); O to 2 Rh"}}, "at_the_top": {"bonds_to_the_slab_Å": {"C8–Rh(s)": [2.16], "C10–Rh(s)": [2.16], "O15–Rh(s)": [2.06], "C34–Rh(s)": [2.2], "O35–Rh(s)": [2.04], "C36–Rh(s)": [2.15], "C38–Rh(s)": [2.23], "O43–Rh(s)": [2.1]}, "own_bonds_Å": {"C2–C6": 1.5, "Rh1–O7": 2.05, "C6–O7": 1.26, "C6–C8": 1.46, "C8–C10": 1.51, "C10–C11": 1.52, "Rh1–O15": 2.05, "C10–O15": 1.41, "C16–C20": 1.51, "Rh1–O21": 2.0, "C20–O21": 1.28, "C20–C22": 1.4, "C22–C24": 1.41, "C24–C25": 1.51, "Rh1–O29": 2.03, "C24–O29": 1.28, "C30–C34": 1.51, "C34–O35": 1.35, "C34–C36": 1.47, "C36–C38": 1.44, "C38–C39": 1.5, "Rh1–O43": 2.22, "C38–O43": 1.36}, "bader_charge_e": -0.99, "bader_charges_e": {"Rh1": 1.14, "C2": -0.0, "C6": 0.81, "O7": -1.07, "C8": -0.12, "C10": 0.41, "C11": 0.02, "O15": -0.96, "C16": 0.02, "C20": 0.73, "O21": -1.06, "C22": -0.07, "C24": 0.75, "C25": 0.02, "O29": -1.05, "C30": 0.02, "C34": 0.53, "O35": -0.98, "C36": -0.08, "C38": 0.54, "C39": 0.03, "O43": -1.0}, "work_function_eV": {"the_layer_alone": 4.56, "with_it": 3.89}, "moment_of_the_cell_μB": 0.76, "wavenumbers_cm-1": "192i 50 61 72 81 87 90 96 101 118 140 145 147 169 175 177 180 186 195 204 206 212 218 232 246 249 260 262 264 288 290 302 307 319 333 358 386 421 437 439 444 458 468 527 529 530 577 593 604 614 624 644 670 673 765 788 809 809 860 879 895 921 931 935 950 970 983 989 991 996 998 1003 1007 1012 1013 1044 1093 1134 1167 1169 1187 1221 1248 1251 1301 1329 1330 1331 1342 1345 1346 1387 1389 1394 1397 1409 1413 1414 1416 1420 1422 1427 1428 1429 1447 1477 1500 1519 2820 2878 2880 2892 2925 2946 2946 2957 2961 3003 3005 3015 3017 3032 3036 3045 3048 3054 3070 3083 3103", "to_the_nearest_spectators_Å": ["H33–H(l) 1.93", "H9–H(l) 1.95", "H37–H(l) 2.05"]}}, "notes": ["The clean face's top is no saddle.", "In RPBE the reactant lies above the free molecule at this structure, so barriers and rates from that state mean little there."], "doubts": ["The barrier to getting through the layer from the gas has no estimate here, and may be what limits this step.", "Some of these results are doubtful; see the notes after them."], "notes_on_the_results": {"doubts": ["The top has a moment, but r²SCAN+rVV10 would make the whole slab a magnet. So that method ran without spin, and its energy includes rev-vdW-DF2's change with spin, of -0.03 eV.", "The clean face's top has a moment, but r²SCAN+rVV10 would make the whole slab a magnet. So that method ran without spin, and its energy includes rev-vdW-DF2's change with spin, of -0.07 eV."]}, "run_times": ["a search for a fragment's layers with the learned potential PET-MAD (212 atoms): 8,177 s on 16 vCPUs (AMD EPYC).", "anneals by molecular dynamics, and relaxations with a learned potential, and not DFT (135 atoms): 73 s on one shared H100.", "relaxations with a learned potential, and not DFT (135 atoms): 1 s on one shared H100.", "rev-vdW-DF2 relaxation of a slab in our DFT code, 4 runs (135 atoms): 148 to 558 s each on 16 vCPUs (AMD EPYC, Intel Xeon).", "rev-vdW-DF2 single point on a slab in our DFT code, with a search for lower electronic states, 4 runs (135 to 178 atoms): 92 to 940 s each on 16 vCPUs (AMD EPYC, Intel Xeon).", "a search for a fragment's poses with the learned potential PET-MAD (143 atoms): 920 s on 16 vCPUs (AMD EPYC).", "a search for a step's saddles with the learned potential PET-MAD, 4 runs (143 to 178 atoms): 3,641 to 5,601 s each on 16 vCPUs (AMD EPYC).", "a search for a fragment's poses among spectators with the learned potential PET-MAD (178 atoms): 1,401 s on 16 vCPUs (Intel Xeon).", "rev-vdW-DF2 search for a saddle and its ends in our DFT code, with the learned potential PET-MAD choosing the steps, 2 runs (178 atoms): 4,120 to 6,063 s each on 16 vCPUs (AMD EPYC).", "r²SCAN+rVV10 single point on a slab in our DFT code, with a search for lower electronic states, 2 runs (135 to 178 atoms): 522 to 1,299 s each on 16 vCPUs (AMD EPYC, Intel Xeon).", "optB88-vdW single point on a slab in our DFT code, with a search for lower electronic states (135 atoms): 173 s on 16 vCPUs (AMD EPYC).", "RPBE single point on a slab in our DFT code, with a search for lower electronic states (135 atoms): 98 s on 16 vCPUs (AMD EPYC).", "rev-vdW-DF2 single point on a slab in our DFT code, with a search for lower electronic states (178 atoms): 1,129 s on 32 vCPUs (Intel Xeon).", "optB88-vdW single point on a slab in our DFT code, with a search for lower electronic states (178 atoms): 1,057 s on 32 vCPUs (Intel Xeon).", "RPBE single point on a slab in our DFT code, with a search for lower electronic states (178 atoms): 507 s on 32 vCPUs (Intel Xeon).", "rev-vdW-DF2 force constants of an adsorbate by finite differences in our DFT code, 8 runs (178 atoms): 2,229 to 7,450 s each on 16 vCPUs (AMD EPYC, Intel Xeon)."]}